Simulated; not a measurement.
{"formula": "CuCrO4", "space_group": "Imma", "property": "relaxed structure and formation energy", "method": {"name": "r²SCAN+rVV10", "program": "dft", "known_error": "On layered crystals in our tests, it missed measured formation enthalpies by 0.08 eV per atom and volumes by 1.9% on average. Its competing phases and elements may have used any of our builds. Put on one zero, their energies agreed within 0.13 meV per atom in nine of ten, but about one magnetic run in fifty ended in another state."}, "notes": ["A learned potential took the relaxation's first steps, and DFT finished it. No distortion of lower symmetry was looked for, except any that an order of spins or orbitals brings, so the crystal may be unstable against one.", "The hull is built from a list of measured and predicted phases of these elements, in the same method. Most of those were relaxed by a learned potential and then loosely by DFT, which in a few left the potential's cell as it was.", "In our tests the cohesive energies of 22 transition metals missed by 0.4 eV per atom on average, and a compound carries its elements' errors in proportion.", "A label such as O1 counts that element's sites, in the structure's order.", "The formation energy is relative to fcc Cu, antiferromagnetic bcc Cr and O₂ molecules.", "Its gap is called direct or indirect in the zone of the magnetic cell, which is twice as large as the crystal's primitive cell and folds its bands.", "Without a U, the gap in r²SCAN+rVV10 of a compound with moments on an open d shell can be several times too narrow.", "r²SCAN+rVV10 can choose the wrong magnetic order, or give one to a crystal that really has none."], "structure": {"cell": {"a": 5.484, "b": 5.809, "c": 8.68}, "sites": [["Cu", "4a", 0, 0, 0], ["Cr", "4e", 0, 0.25, 0.3823], ["O", "8h", 0, 0.0283, 0.2757], ["O", "8i", 0.236, 0.25, 0.0084]], "relaxed_in": "r²SCAN+rVV10", "before_relaxation": {"source": "a calculated one from the Alexandria database", "space_group": "Imma", "cell": {"a": 5.526, "b": 5.868, "c": 9.55}, "sites": [["Cu", "4a", 0, 0, 0], ["Cr", "4e", 0, 0.25, 0.3822], ["O", "8h", 0, 0.0276, 0.2841], ["O", "8i", 0.2335, 0.25, 0.0155]]}}, "values": {"formation_energy_eV_per_atom": -1.431, "energy_above_hull_meV_per_atom": 46, "cohesive_energy_eV_per_atom": 4.64, "band_gap_eV": 0.95, "gap_is_direct": false, "least_direct_gap_eV": 0.97, "density_g_per_cm3": 4.31, "volume_Å3_per_atom": 11.52, "magnetic_order": "antiferromagnetic", "kind_of_order_is_decided_in_this_method": true, "net_moment_μB_per_formula_unit": 0.0, "dimensions_of_bonding": 3, "is_polar": false, "nearest_neighbours_Å": {"Cr–O": 1.59, "Cu–O": 1.95}, "neighbours": {"Cu": "6 O (4 at 1.95 and 2 at 2.40 Å) [CuO₆ octahedron, uneven bonds, angles 83 to 97°]", "Cr": "4 O (2 at 1.59 and 2 at 1.73 Å) [CrO₄ tetrahedron]", "O1": "1 Cr at 1.59 Å and 1 Cu at 2.40 Å (Cr–O–Cu 130°)", "O2": "1 Cr at 1.73 Å and 2 Cu at 1.95 Å"}, "shortest_distances_of_other_pairs_Å": {"Cu–Cu": 2.9, "Cu–Cr": 3.27, "Cr–Cr": 3.55}, "lowest_mixture_of_other_formulas": [{"formula": "CuCr2O7", "space_group": "C2/c", "share_of_atoms": 0.833, "formation_energy_eV_per_atom": -1.545, "structure_is_from": "our own calculations"}, {"formula": "CuO", "space_group": "C2/c", "share_of_atoms": 0.167, "formation_energy_eV_per_atom": -0.803, "structure_is_from": "the Materials Project"}], "energy_above_that_mixture_meV_per_atom": -10}, "notes_on_the_results": {"notes": ["Through its 6 O, Cu shares edges with 2 Cu, and corners with 6 Cr. Through its 4 O, Cr shares corners with 6 Cu.", "The crystal's strongest bonds, judged by their lengths, formed layers before its relaxation, and now form a three-dimensional network. A bond that joins them, Cu–O, has shortened from 2.72 to 2.40 Å.", "The crystal lies 46 meV per atom above another structure of this formula, in space group P2_1/m. That structure has a formation energy of −1.477 eV per atom and 11.6 Å³ per atom, and is listed with 12 atoms in its primitive cell. On its own mesh of k-points, that structure's gap is 0.9 eV in r²SCAN+rVV10 (a full calculation may find another magnetic order, and a gap that differs by about 1 eV)."]}, "run_times": {"relaxation_and_ground_state": ["The learned potential PET-OMat, first guess at the structure, which DFT may not use (12 atoms): 15 s on 4 vCPUs (AMD EPYC).", "r²SCAN+rVV10 single point, 7 runs (12 atoms): from 7 s (5×5×5 k-mesh, light settings) to 18 s (72 k-points, spin-polarised) on 4 vCPUs (AMD EPYC), summing to 93 s.", "r²SCAN+rVV10 single point, 14 runs (spin-polarised): from 7 s (12 atoms, 5×5×5 k-mesh, light settings) to 31 s (24 atoms, 192 k-points) on 16 vCPUs (AMD EPYC), summing to 2.9 min.", "r²SCAN+rVV10 relaxation, 6 runs (spin-polarised): from 7 s (12 atoms, 144 k-points, 2 steps) to 37 s (24 atoms, 30 k-points, 10 steps) on 16 vCPUs (AMD EPYC), summing to 1.9 min.", "r²SCAN+rVV10 single point with band energies, 2 runs (24 atoms, 192 k-points, spin-polarised): 26 s (bands at 10 k-points) and 60 s (bands at 132 k-points) on 16 vCPUs.", "Together these used 1.8 vCPU-hours."]}}